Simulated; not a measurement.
{"formula": "SrAl2O4", "space_group": "P2_1", "property": "point defect", "of": {"defect": "Mg on Al's site", "site": ["Al", "2a", 0.2883, 0.662, 0.8099]}, "method": {"name": "r²SCAN supercell at one k-point, searched from several starting structures in PBEsol, corrected for its size, and set against HSE06's band edges", "program": "VASP 6.6.1, with our DFT code for the band edges and the permittivity, and pydefect 0.10.1 for the correction", "known_error": "Twenty-four acceptors' levels were 0.26 eV from measured ones on average, and mostly too deep; formation energies were 0.5 eV off for Schottky and Frenkel pairs, nearly all in halides, and a like calculation of neutral oxygen vacancies was 0.8 eV off."}, "notes": ["The remaining notes are on the crystal's structure and ground state.", "The gap in r²SCAN is typically 20 to 30% too narrow, by our tests."], "caution": "Some of these results are doubtful; see the notes after them.", "values": {"host_band_gap_eV": 5.95, "stable_charges": [0, -1], "transition_levels": [{"charges": "0/-1", "above_valence_band_eV": 1.39, "below_conduction_band_eV": 4.56}], "formation_energy_with_fermi_level_at_valence_band_top_eV": {"+1": 2.81, "0": 2.48, "-1": 3.87}, "formation_energy_with_fermi_level_in_mid_gap_eV": 0.89, "growth_for_these_energies": {"favours_the_defect": "most", "chemical_potentials_from_elements_at_0_K_eV": {"Mg": -4.85, "Al": -6.87}, "in_equilibrium_with": ["O₂ gas at 1000 K and 1 bar", "solid Sr₃Al₄O₉ (structure by analogy)", "solid MgO from the Materials Project"]}, "unpaired_electrons": {"0": 1, "-1": 0}, "capture_of_a_carrier": {"charge_before": 0, "captures": "electron", "zero_phonon_line_eV": 4.56, "relaxation_energy_eV": 1.1, "mean_phonon_energy_meV": 61, "huang_rhys_factor": 17.9, "classical_barrier_to_nonradiative_capture_eV": 2.74, "emission_peak_if_radiative_eV": 3.46, "emission_width_at_300_K_eV": 0.67}}, "structure": {"cell": {"a": 5.164, "b": 8.808, "c": 8.445, "beta": 93.5}, "sites": [["Sr", "2a", 0.199, 0, 0.0303], ["Sr", "2a", 0.2516, 0.9929, 0.4898], ["Al", "2a", 0.2, 0.323, 0.32], ["Al", "2a", 0.2222, 0.3247, 0.7082], ["Al", "2a", 0.2713, 0.6547, 0.2], ["Al", "2a", 0.2883, 0.662, 0.8099], ["O", "2a", 0.0623, 0.1985, 0.8287], ["O", "2a", 0.0979, 0.8276, 0.7941], ["O", "2a", 0.1016, 0.5093, 0.7322], ["O", "2a", 0.1181, 0.275, 0.5131], ["O", "2a", 0.3439, 0.5027, 0.3282], ["O", "2a", 0.3541, 0.6064, 0.0082], ["O", "2a", 0.4083, 0.1769, 0.2687], ["O", "2a", 0.4369, 0.8218, 0.2639]], "relaxed_in": "r²SCAN", "starting_structure": "a measured one from the Crystallography Open Database"}, "ground_state": {"method": "r²SCAN", "program": "our DFT code", "energy_above_hull_meV_per_atom": 0, "magnetic_order": "none"}, "notes_on_the_results": {"notes": ["Charges from +3 to −1 were calculated, in a supercell of 56 atoms whose images lie 9.6 Å apart. There, at one mean-value k-point, away from Γ, VASP relaxed 17 defect structures with PBEsol, and then, with r²SCAN, the best at each charge that the defect held. A relaxation stops, often at its first step in the second functional, once it is predicted to gain under 4 meV more in the first or 8 meV in the second, and that gain is counted. One that runs out of steps may have up to 50 meV left. The size correction (after Kumagai and Oba) uses a static permittivity of 7.1 to 10.6 by axis. Of three sites it is on the one that is lowest at a charge of −1, by 0.01 and 0.03 eV in PBEsol. Its other charges were started only there, and on another site its levels may differ. Of the four sites that Al has, only three were calculated.", "Aligned by the mean electrostatic potential, HSE06's valence-band top lies 0.81 eV below r²SCAN's, and its conduction-band bottom 0.21 eV above r²SCAN's, whose gap is 4.92 eV with the supercell's settings. Unless it is said below, a deep level stays put while those edges move, so its depth changes by that edge's shift.", "No positive state was found to be stable in the gap (though the crossing (+1/0) lies only 0.33 eV inside the valence band).", "At a charge of −1, it has 4 O at 1.88 to 1.93 Å, where Al had 4 O at 1.75 Å. At a charge of 0, with one unpaired electron and 77% of the atoms' spin on two O, it has 4 O at 1.87 to 1.95 Å, where Al had 4 O at 1.75 Å.", "At a charge of +1 it or the atoms near it can rearrange, but the best such structure that was found misses being stable by 0.33 eV where it comes nearest: it has 4 O at 1.85 to 2.02 Å, where Al had 4 O at 1.75 Å, and lies 0.4 Å off the site, and one O atom has moved 1.3 Å off its site.", "At a charge of 0 the defect can capture an electron from the conduction-band bottom, which frees 4.56 eV. The atoms then move, by 3.1 amu^½ Å in mass-weighted distance, and give 1.10 eV to phonons, so the emission peaks at 3.46 eV. Of that relaxation, 0.50 eV is the correction for the cell's size, mostly for the ions' polarisation beyond it. The motion and its forces are only those within the cell. By the forces that set off that motion, the phonons' mean energy is 61 meV, and so the Huang–Rhys factor is 18. That makes the band 0.61 eV wide at half its height in the cold, and 0.67 eV at 300 K. The two states' parabolas cross 2.7 eV up, which is the classical barrier to capture without light. Any error in HSE06's gap passes into these energies. Stiff modes rule the phonons' mean energy, so the Huang–Rhys factor is a lower bound. In our tests in GaN, this method's emission peaks were 0.15 to 0.9 eV too low.", "O₂ is taken as no richer than at 1000 K and 1 bar, and all else is at 0 K. With the Fermi level less than 2.09 eV below the conduction-band bottom its energy is below zero, so it would form until it had pushed the Fermi level back.", "Only the nearest neighbours are listed, so longer bonds may be left out. HSE06 often makes so wide a gap too narrow, by a few tenths of an eV or, in the widest, by over 2 eV, so levels may lie further from one edge or both than is given, and one just inside the true gap may be missed. The edges' error also passes into the formation energies of charged states, and of those with a shallow or localised carrier."]}, "run_times": {"this_property": ["Our DFT code, r²SCAN single point (28 atoms, 24 k-points): 19 s on 4 vCPUs (AMD EPYC).", "Our DFT code, HSE06 single point with band energies (28 atoms, 16 k-points, bands at 1 k-point): 72 s on 16 vCPUs (AMD EPYC).", "Our DFT code, r²SCAN single point with band energies (28 atoms, 54 k-points, bands at 4 k-points): 8 s on 16 vCPUs (AMD EPYC).", "Our DFT code, r²SCAN DFPT Γ-point phonons, permittivity and Born charges with their ground state (28 atoms, 24 k-points, further k-points of its own for the field's response): 69 s on 16 vCPUs (AMD EPYC).", "pydefect, finite-size charge corrections, 19 runs: 2 to 3 s each on 4 vCPUs (AMD EPYC), summing to 51 s.", "Its runs, timed or not, include those on the perfect crystal, and any on an element, but not those behind its hull of competing phases."]}}